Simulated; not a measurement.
{"material": "amorphous SiO₂/largely crystalline HfO₂ with an oxide layer of 50% Gd and 50% Ta", "family": "dipole layers between amorphous silica and largely crystalline hafnia", "design": {"dopant": "Gd", "codopant": "Ta", "share": 50}, "added_cations_1e14_per_cm2": {"Gd": 3.63, "Ta": 3.63}, "method": "Learned potentials made this structure. NEP89 quenched the two films, and PET-MAD relaxed them, and then, with every mass set to 25 u, melted the middle of the stack at 5000 K, held it at 3200 K for 4.5 ps, cooled it to 1400 K in 9 ps and then to 100 K, and relaxed it. r²SCAN in VASP at 420 eV (PAW, Γ point, dipole correction) then relaxed it for up to 12 steps, towards 0.12 eV/Å. Atoms tagged 0 stayed where the potentials put them, and those tagged 2 moved as one body. A threshold shift is the vacuum step of a blank, which is the same stack with a layer of HfO₂, less this stack's. The learned potential is poor for open 4f shells, so it melted Y in place of Gd, and only the DFT relaxation tells the two apart. There Gd is trivalent, with its 4f electrons held in the core, so their levels are left out of the gap. Our DFT code has no PAW file of Eu, Gd or Yb with 4f in the core, so VASP calculated these cells. The undoped ones are our DFT code's.", "check_against_measurements": "This method missed its check: for six elements, differences between mean shifts were 0.32 V off, where 0.25 was allowed and predicting no change gives 0.44. That supports a large change's direction, and not its size. The other quantities are unchecked. Measured with Gd alone, in other stacks: about −0.35 V from a cap of unknown dose, though +0.11 V without the gate's silicon overlayer (Caraveo-Frescas et al., Applied Physics Letters, 2012).", "limits": "There is no silicon channel, gate metal or fixed charge, and the layer was put at the interface by hand. The potentials have no explicit long-range electrostatics. PET-MAD's energies favour large dipoles more than r²SCAN's do, so it probably exaggerates differences between layers. The slab's free faces can set its gap. The melt's height is fixed by an assumed volume for each oxide, which the added thickness mostly repeats.", "note": "This is one small glass. Its step scatters from glass to glass by 0.6 to 1.2 V, depending on the layer, so only the mean of many is a prediction. A state's shares are of its weight inside VASP's PAW spheres, and another division would give other shares.", "zero_of_the_shifts": "The blank only adds HfO₂ to HfO₂, which should shift nothing, yet its vacuum step lies 0.26 ± 0.05 V from that of the stack with no layer, for an unknown cause. So the zero of these shifts is unsure by about that much, and those from the blank were mostly more negative than the measured ones. This layer's mean shift is negative from the blank and positive from the stack with no layer, so the calculation doesn't show which way it moves a threshold.", "threshold_shift_of_all_cells_V": {"mean": -0.164, "standard_error": 0.07, "cells": 128, "mean_from_the_stack_with_no_layer": 0.1}, "r2SCAN": {"vacuum_step_hafnia_less_silica_eV": -0.616, "slab_gap_eV": 3.213, "highest_filled_state_shares": {"Si": 0.0, "O": 0.94, "Hf": 0.06, "Ta": 0.0, "Gd": 0.0}, "lowest_empty_state_shares": {"Si": 0.01, "O": 0.16, "Hf": 0.15, "Ta": 0.64, "Gd": 0.04}, "threshold_shift_V": -1.225, "largest_force_left_eV_per_angstrom": 0.279, "dopants": {"Gd": {"effective_coordination_number": 4.82, "oxygen_bond_angstrom": 2.269, "share_of_its_oxygens_on_Si": 0.47, "share_of_its_oxygens_on_Hf": 0.58}, "Ta": {"effective_coordination_number": 4.26, "oxygen_bond_angstrom": 1.902, "share_of_its_oxygens_on_Si": 0.21, "share_of_its_oxygens_on_Hf": 0.68}}, "Si_O_Si_bridges": 41, "oxygens_on_one_Si": 14, "O_O_bonds": 0}, "structure_from_the_learned_potentials": {"cell_angstrom": [10.5, 10.5, 30.0], "elements": "Si O O O O Si Si O O O Si O Si O O Si Si O Si Si O O O O O O O Si O O Si O O O O O O O Si O Si Si O O Si O Si O O O O Si O O O O Si O O O Si O O Si O O Si O O Si Si Si O O O O Hf O O Hf Hf O O O O O Hf O O O O O Hf O O O Hf O O O O O O Hf O O Hf Hf Hf O O O O O Hf O O Hf Hf Hf O O Hf O O Hf O O O O Hf Hf O O Hf O Hf O Hf Hf O Hf Hf O O O O O O O O O Ta O Ta Gd O Ta Gd O O O O Ta O Gd O Gd", "tags": "111110100100100011010101010011010011110010011010100100100001111001011011112111211211121112121122212211112122121221111112222221212122112222122222111111111111111111111111", "positions_angstrom": [[9.743, 4.44, 11.654], [0.376, 9.662, 14.862], [4.519, 7.388, 12.235], [1.803, 2.722, 16.171], [8.481, 4.291, 12.712], [1.683, 9.349, 6.121], [9.172, 6.886, 9.801], [3.358, 4.165, 8.717], [4.925, 0.256, 5.879], [8.527, 8.135, 10.606], [9.61, 0.079, 6.306], [5.833, 0.377, 8.346], [3.407, 1.752, 11.578], [0.012, 7.313, 8.998], [5.95, 8.423, 5.549], [5.747, 9.278, 8.615], [8.047, 2.646, 10.187], [2.773, 0.322, 11.955], [7.364, 8.308, 6.393], [7.676, 0.61, 12.585], [2.105, 6.207, 7.964], [0.532, 4.477, 12.637], [8.967, 1.576, 6.127], [7.799, 7.175, 16.518], [4.511, 8.769, 7.67], [5.324, 8.736, 10.088], [7.072, 8.589, 7.977], [4.584, 9.181, 6.076], [7.756, 1.352, 11.156], [2.19, 7.57, 14.326], [1.116, 0.447, 8.426], [2.691, 8.511, 10.723], [8.209, 4.13, 6.818], [3.106, 8.949, 5.398], [9.166, 3.34, 15.064], [3.197, 5.262, 12.92], [6.93, 3.765, 10.543], [4.662, 1.827, 12.591], [8.014, 2.541, 7.05], [8.266, 6.064, 8.718], [10.124, 9.644, 13.443], [0.682, 6.831, 7.593], [0.907, 7.991, 6.514], [0.646, 9.404, 12.222], [7.942, 8.167, 12.154], [1.533, 2.036, 8.411], [3.212, 7.327, 18.504], [8.243, 2.182, 8.621], [1.783, 5.144, 10.573], [2.145, 10.183, 7.433], [6.48, 2.259, 6.642], [1.814, 9.768, 11.209], [10.131, 0.107, 7.863], [10.202, 5.732, 6.937], [9.548, 3.215, 10.631], [7.892, 6.78, 6.224], [8.597, 5.654, 7.168], [3.987, 2.076, 7.451], [8.492, 9.428, 5.986], [9.593, 5.86, 10.961], [2.059, 4.511, 12.071], [3.933, 6.414, 9.852], [9.186, 0.484, 13.267], [5.31, 1.259, 7.083], [0.48, 10.253, 5.427], [3.677, 1.869, 9.995], [3.064, 2.584, 8.649], [1.142, 10.45, 9.933], [7.129, 6.811, 12.357], [2.675, 5.5, 9.284], [4.138, 7.784, 10.709], [8.592, 4.651, 14.31], [9.046, 6.816, 19.085], [8.68, 2.743, 19.752], [1.976, 9.255, 22.788], [6.993, 4.825, 14.656], [4.883, 9.405, 16.385], [6.259, 9.098, 17.951], [8.974, 9.255, 22.787], [3.116, 4.357, 16.397], [2.017, 4.83, 19.951], [3.726, 8.929, 24.601], [5.774, 3.823, 19.935], [4.337, 3.064, 15.106], [0.273, 0.4, 20.818], [1.972, 1.282, 22.587], [0.449, 8.97, 19.21], [0.214, 5.111, 20.891], [6.685, 7.953, 20.497], [5.475, 4.003, 22.787], [1.777, 7.465, 19.234], [8.976, 4.007, 22.79], [5.601, 5.978, 20.215], [5.86, 0.698, 15.98], [3.725, 1.236, 24.541], [0.224, 6.488, 24.551], [3.727, 10.368, 23.07], [8.819, 4.68, 17.477], [7.225, 6.487, 24.546], [1.976, 4.007, 22.785], [5.991, 5.796, 18.238], [7.151, 0.02, 20.949], [3.761, 10.345, 20.848], [5.536, 9.584, 19.984], [0.228, 3.677, 24.6], [4.253, 5.71, 15.398], [5.475, 7.782, 24.177], [0.224, 10.37, 23.071], [9.223, 4.698, 19.516], [7.224, 3.677, 24.602], [8.911, 9.818, 19.078], [0.224, 8.93, 24.6], [8.973, 1.283, 22.59], [1.307, 5.262, 16.074], [7.087, 5.306, 16.744], [3.37, 8.39, 17.267], [9.991, 1.682, 16.883], [8.845, 0.952, 20.434], [8.595, 7.494, 20.845], [8.974, 7.783, 24.177], [8.976, 6.534, 22.593], [3.726, 6.487, 24.549], [5.474, 2.531, 24.176], [5.473, 1.282, 22.59], [0.225, 1.237, 24.543], [2.185, 1.035, 20.413], [7.223, 8.928, 24.601], [0.555, 4.21, 18.555], [5.473, 6.53, 22.593], [10.379, 8.337, 20.936], [8.975, 2.532, 24.176], [1.974, 7.784, 24.18], [1.68, 0.067, 18.632], [6.764, 3.114, 17.109], [0.226, 5.122, 23.078], [5.476, 9.253, 22.785], [3.726, 5.12, 23.075], [7.226, 1.236, 24.547], [0.051, 3.66, 16.648], [7.226, 5.119, 23.075], [1.974, 6.534, 22.596], [1.975, 2.532, 24.173], [7.226, 10.37, 23.073], [3.725, 3.678, 24.6], [9.148, 8.331, 13.29], [7.135, 9.592, 12.336], [3.507, 0.256, 15.288], [7.58, 5.484, 20.849], [10.278, 8.484, 17.312], [6.85, 1.403, 13.774], [2.403, 2.906, 20.12], [2.405, 2.948, 11.951], [3.831, 6.934, 14.015], [5.011, 8.257, 14.848], [4.811, 1.452, 14.52], [7.998, 1.552, 15.837], [9.465, 5.894, 14.694], [8.24, 8.712, 17.475], [0.35, 7.245, 15.49], [3.126, 5.697, 18.173], [3.927, 3.172, 17.814], [8.227, 9.9, 16.142], [3.751, 5.335, 20.892], [5.548, 2.712, 18.529], [4.406, 7.71, 19.559], [1.3, 0.567, 16.407], [5.451, 0.896, 18.976], [6.333, 4.909, 12.24]]}, "structure_after_r2SCAN": {"cell_angstrom": [10.5, 10.5, 30.0], "elements": "Si O O O O Si Si O O O Si O Si O O Si Si O Si Si O O O O O O O Si O O Si O O O O O O O Si O Si Si O O Si O Si O O O O Si O O O O Si O O O Si O O Si O O Si O O Si Si Si O O O O Hf O O Hf Hf O O O O O Hf O O O O O Hf O O O Hf O O O O O O Hf O O Hf Hf Hf O O O O O Hf O O Hf Hf Hf O O Hf O O Hf O O O O Hf Hf O O Hf O Hf O Hf Hf O Hf Hf O O O O O O O O O Ta O Ta Gd O Ta Gd O O O O Ta O Gd O Gd", "tags": "111110100100100011010101010011010011110010011010100100100001111001011011112111211211121112121122212211112122121221111112222221212122112222122222111111111111111111111111", "positions_angstrom": [[9.652, 4.424, 11.63], [0.205, 9.53, 14.85], [4.51, 7.216, 12.231], [1.377, 2.735, 15.659], [8.304, 4.332, 12.555], [1.683, 9.349, 6.121], [9.178, 6.873, 9.793], [3.358, 4.165, 8.717], [4.925, 0.256, 5.879], [8.506, 8.102, 10.587], [9.61, 0.079, 6.306], [5.833, 0.377, 8.346], [3.328, 1.761, 11.537], [0.012, 7.313, 8.998], [5.95, 8.423, 5.549], [5.747, 9.278, 8.615], [7.971, 2.596, 10.181], [2.802, 0.288, 11.959], [7.364, 8.308, 6.393], [7.544, 0.488, 12.541], [2.105, 6.207, 7.964], [0.445, 4.473, 12.622], [8.967, 1.576, 6.127], [7.127, 6.717, 16.236], [4.511, 8.769, 7.67], [5.306, 8.712, 10.086], [7.072, 8.589, 7.977], [4.584, 9.181, 6.076], [7.65, 1.3, 11.143], [2.028, 7.349, 14.126], [1.116, 0.447, 8.426], [2.696, 8.463, 10.8], [8.209, 4.13, 6.818], [3.106, 8.949, 5.398], [8.772, 2.865, 14.675], [3.201, 5.052, 12.854], [6.806, 3.691, 10.421], [4.564, 2.002, 12.523], [8.014, 2.541, 7.05], [8.266, 6.064, 8.718], [10.027, 9.566, 13.397], [0.682, 6.831, 7.593], [0.907, 7.991, 6.514], [0.607, 9.406, 12.212], [7.875, 8.047, 12.108], [1.533, 2.036, 8.411], [2.719, 6.942, 18.324], [8.243, 2.182, 8.621], [1.758, 5.148, 10.553], [2.145, 10.183, 7.433], [6.48, 2.259, 6.642], [1.81, 9.738, 11.226], [10.131, 0.107, 7.863], [10.202, 5.732, 6.937], [9.466, 3.18, 10.63], [7.892, 6.78, 6.224], [8.597, 5.654, 7.168], [3.987, 2.076, 7.451], [8.492, 9.428, 5.986], [9.62, 5.847, 10.935], [1.969, 4.433, 12.025], [3.95, 6.393, 9.837], [9.056, 0.352, 13.195], [5.31, 1.259, 7.083], [0.48, 10.253, 5.427], [3.678, 1.85, 9.973], [3.064, 2.584, 8.649], [1.187, 10.42, 9.924], [7.07, 6.698, 12.283], [2.675, 5.5, 9.284], [4.145, 7.741, 10.734], [8.21, 4.278, 14.167], [8.344, 6.113, 18.773], [8.168, 2.148, 19.417], [1.406, 8.613, 22.498], [6.61, 4.461, 14.391], [4.436, 9.321, 16.449], [5.851, 8.661, 17.816], [8.404, 8.613, 22.497], [2.75, 4.178, 16.197], [1.417, 4.3, 19.687], [3.156, 8.286, 24.311], [5.068, 3.1, 19.676], [4.103, 2.876, 15.07], [-0.261, -0.201, 20.525], [1.401, 0.64, 22.297], [-0.112, 8.586, 18.893], [-0.392, 4.482, 20.595], [6.148, 7.376, 20.301], [4.905, 3.361, 22.497], [1.271, 7.174, 18.971], [8.406, 3.365, 22.5], [5.013, 5.368, 20.018], [5.536, 0.468, 15.895], [3.154, 0.594, 24.251], [-0.346, 5.846, 24.262], [3.156, 9.726, 22.78], [8.172, 4.087, 17.108], [6.655, 5.845, 24.256], [1.406, 3.364, 22.496], [5.417, 5.271, 18.1], [6.579, -0.52, 20.611], [3.198, 9.784, 20.615], [4.97, 8.996, 19.792], [-0.342, 3.035, 24.31], [4.128, 5.531, 15.402], [4.905, 7.14, 23.887], [-0.346, 9.728, 22.782], [8.67, 4.113, 19.11], [6.654, 3.035, 24.312], [8.424, 9.512, 18.634], [-0.346, 8.288, 24.31], [8.403, 0.641, 22.3], [1.072, 5.221, 15.859], [6.412, 4.877, 16.52], [3.023, 8.037, 17.147], [9.741, 1.629, 16.678], [8.305, 0.396, 20.16], [8.001, 6.796, 20.544], [8.404, 7.141, 23.888], [8.406, 5.892, 22.303], [3.156, 5.844, 24.259], [4.904, 1.889, 23.886], [4.902, 0.64, 22.301], [-0.346, 0.594, 24.253], [1.638, 0.5, 20.17], [6.653, 8.286, 24.311], [0.032, 3.991, 18.15], [4.903, 5.888, 22.303], [9.672, 7.806, 20.493], [8.405, 1.889, 23.886], [1.404, 7.142, 23.891], [1.173, -0.332, 18.368], [6.097, 2.72, 16.976], [-0.345, 4.48, 22.788], [4.906, 8.611, 22.495], [3.156, 4.478, 22.786], [6.656, 0.593, 24.258], [-0.374, 3.666, 16.173], [6.656, 4.476, 22.785], [1.404, 5.892, 22.306], [1.405, 1.889, 23.883], [6.656, 9.727, 22.784], [3.155, 3.035, 24.311], [9.129, 8.165, 13.238], [7.061, 9.454, 12.272], [3.197, 0.169, 15.144], [6.955, 4.807, 20.593], [9.7, 7.862, 17.092], [6.629, 1.147, 13.723], [1.687, 2.372, 19.813], [2.177, 2.852, 11.796], [3.729, 6.807, 14.013], [4.696, 8.22, 14.855], [4.581, 1.289, 14.411], [7.718, 1.267, 15.88], [9.197, 5.301, 14.902], [7.721, 8.252, 17.127], [0.045, 7.042, 15.171], [2.643, 5.313, 18.009], [3.192, 2.733, 17.581], [7.785, 9.482, 15.817], [3.166, 4.71, 20.632], [4.799, 2.096, 18.216], [3.888, 7.188, 19.447], [1.081, 0.6, 16.262], [4.472, 0.18, 18.438], [6.02, 4.854, 12.045]]}, "run_times": ["melt and quench of 2 cells with the learned potential PET-MAD, 64 runs (168 atoms): 2,312 to 5,656 s each on 4 vCPUs (AMD EPYC, Intel Xeon).", "r²SCAN relaxation in VASP, 128 runs (168 atoms): 1,260 to 5,704 s each on 16 vCPUs (AMD EPYC, Intel Xeon).", "HSE06 single point in VASP, 4 runs (168 atoms): 2,047 to 4,325 s each on 16 vCPUs (AMD EPYC)."]}